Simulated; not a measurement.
{"formula": "Cu5O2(PO4)2", "space_group": "P-1", "property": "surface energy and band edges", "of": {"face": "(1 1 0)", "terminations": ["Cu, with O at 0.38 Å beneath it as cut", "O, with CuO at 0.19 Å beneath it as cut"]}, "method": {"name": "r²SCAN on a slab, with HSE06 for the band edges that are marked so", "program": "dft"}, "notes": ["The slab's two sides differ, so its energy and stress are their means, and any pair of numbers is in the order of the terminations.", "The slab is bare and stoichiometric. A learned potential (PET-OMat) chose its cut and starting positions, from which r²SCAN relaxed it, with its middle held.", "The remaining notes are on the crystal's structure and ground state.", "r²SCAN can choose the wrong magnetic order, or give one to a crystal that really has none."], "caution": "Some of these results are doubtful; see the notes after them.", "structure": {"cell": {"a": 5.244, "b": 5.263, "c": 7.627, "alpha": 82.74, "beta": 89.67, "gamma": 68.25}, "sites": [["Cu", "1a", 0, 0, 0], ["Cu", "2i", 0.1181, 0.7497, 0.638], ["Cu", "2i", 0.2846, 0.3824, 0.0544], ["P", "2i", 0.4505, 0.844, 0.2893], ["O", "2i", 0.0474, 0.6829, 0.8847], ["O", "2i", 0.189, 0.8993, 0.3988], ["O", "2i", 0.3034, 0.3766, 0.6111], ["O", "2i", 0.378, 0.7523, 0.1129], ["O", "2i", 0.4927, 0.8902, 0.7601]], "relaxed_in": "r²SCAN", "starting_structure": "a measured one from the Crystallography Open Database", "slab": {"atoms": 170, "thickness_A": 21.7, "surface_cell": {"a": 5.89, "b": 15.25, "gamma": 83.8}}}, "values": {"mean_surface_energy_J_per_m2": null, "ionisation_energy_eV": null, "electron_affinity_eV": null}, "ground_state": {"method": "r²SCAN", "program": "dft", "energy_above_hull_meV_per_atom": 6, "magnetic_order": "antiferromagnetic"}, "notes_on_the_results": {"notes": ["The slab, or the cell that it's set against, may not have kept the crystal's state of spins and orbitals, since the slab has under a quarter of that cell's gap. So its figures are unreliable, and none is given as a value.", "The cut breaks 13.4 Cu–O (1.92 to 2.27 Å) bonds per nm², besides 4.5 Cu–O (2.56 Å) contacts, for the two new faces together.", "The remaining notes are on the crystal's structure and ground state.", "Without a U, the gap in r²SCAN of a compound with moments on an open d shell can be several times too narrow."], "on_the_method": {"known_error": "None applies, since it gives no value."}}, "run_times": {"this_property": ["The learned potential PET-OMat, first guess at the structure, which DFT may not use (34 atoms): 10 s on 4 vCPUs (Intel Xeon).", "The learned potential PET-OMat, screening and relaxations of candidate slabs, 5 runs: from 10 s (at most 96 atoms) to 24 min (at most 200 atoms, 14 faces) on 16 vCPUs (AMD EPYC), summing to 31 min.", "r²SCAN relaxation in a fixed cell, 8 runs (spin-polarised, cell with vacuum): from 50 s (34 atoms, 16 k-points, 4 steps) to 13 min (170 atoms, 8 k-points, 6 steps) on 16 vCPUs (AMD EPYC), summing to 53 min.", "r²SCAN relaxation in a fixed cell (170 atoms, 21 k-points, spin-polarised, cell with vacuum, 7 steps): 19 min on 32 vCPUs (AMD EPYC).", "r²SCAN single point, 17 runs (spin-polarised): from 19 s (34 atoms, 80 k-points) to 9.4 min (170 atoms, 10 k-points, cell with vacuum) on 16 vCPUs (AMD EPYC), summing to 53 min.", "r²SCAN single point, 3 runs (40 k-points, spin-polarised, cell with vacuum): from 8.3 min (102 atoms) to 30 min (170 atoms) on 32 vCPUs, summing to 55 min.", "r²SCAN single point with band energies, 4 runs (spin-polarised): from 14 s (34 atoms, 24 k-points, bands at 1 k-point) to 21 min (170 atoms, 10 k-points, bands at 22 k-points, cell with vacuum) on 16 vCPUs (AMD EPYC), summing to 47 min.", "r²SCAN single point with band energies (170 atoms, 40 k-points, bands at 22 k-points, spin-polarised, cell with vacuum): 22 min on 32 vCPUs (Intel Xeon).", "HSE06 single point with band energies (34 atoms, 24 k-points, bands at 5 k-points, spin-polarised): 2.6 min on 16 vCPUs (AMD EPYC).", "HSE06 single point (34 atoms, 16 k-points, spin-polarised, cell with vacuum): 38 min on 16 vCPUs (AMD EPYC).", "HSE06 single point, with its SCF unconverged (102 atoms, 8 k-points, spin-polarised, cell with vacuum): 44 min on 32 vCPUs (Intel Xeon).", "HSE06 single point, out of memory (102 atoms, 8 k-points, spin-polarised, cell with vacuum): 67 s on 16 vCPUs (AMD EPYC).", "HSE06 single point, 2 runs (102 atoms, 6 k-points, spin-polarised, cell with vacuum): 22 min each on 16 vCPUs (AMD EPYC).", "Together these used 147 vCPU-hours.", "These runs were for 5 cuts of its faces together."]}}